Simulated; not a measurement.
{"material": "amorphous C₆₈H₃₂ at 2.707 g/cm³", "family": "covalent amorphous films", "design": {"base": "C", "second": "H", "second_percent": 32, "third": null, "third_percent": 0, "fourth": null, "fourth_percent": 0, "packing": 99}, "nominal_atomic_percent": {"C": 68.0, "H": 32.0}, "method": "One cell of this glass, which learned potentials quenched from the melt and DFT then relaxed. One cell's values scatter about the glass's. Springs hindered gas molecules from forming while it was hot, and where there is Si they also hinder any O from bonding to C or H. The density is an input. So fast a quench leaves far more dangling bonds than a real film has, and the composition may really crystallise or unmix. VASP then calculated the cells in r²SCAN+rVV10 at one k-point, without spin. A cell counts as relaxed if no force is over 0.15 eV/Å. A learned potential proposes how the ions follow a strain or a field, and directions in which it slides are pinned. That can leave one cell's modulus a fifth too high. The moduli are Voigt's averages, an upper bound. Neighbours are counted within 0.4 Å of the sum of their covalent radii but not across four-membered rings, and their means are over the atoms other than hydrogen. The mean bond length averages each kind of bond's median, and leaves out bonds to hydrogen. The formation energy is from the elements' crystals and molecules, whose runs had their own cutoff and k-meshes, with no correction. The electrons' responses are plain r²SCAN's. The spectrum is of independent electrons on a finer mesh, with the empty bands raised by HSE06's shift. The index is at 633 nm, from ε∞ in a finite field, with that spectrum's dispersion. A defect's absorption can pull a cell's index below √ε∞.", "check_against_measurements": {"summary": "Against measurements on deposited films, at their measured densities, this method's mean error, and its root-mean-square error in a change, were: Young's modulus 15% high and 31% (9 cases, and 4 with no value); index 31% high and 76% (10 cases, and 7 with no value); dielectric constant κ 4% low and 23% (13 cases, and 1 with no value). Over amorphous materials of all sorts, they were 1% high and 2% for 50 bond lengths, and 1% high and 13% for 53 coordination numbers. The index did no better than predicting no change. No formation energy or thermal conductivity was compared.", "properties": {"Young's modulus": {"bar": "missed, with an error in a change of 31%, against a bar of 22% and 143% for predicting no change", "least_change_taken_as_resolved": "37%"}, "dielectric constant κ": {"bar": "missed, with an error in a change of 23%, against a bar of 15% and 40% for predicting no change", "least_change_taken_as_resolved": "27%"}, "mean bond length": {"bar": "missed, with an error in a change of 2.7% among films, against a bar of 2% and 22% for predicting no change", "least_change_taken_as_resolved": "4%"}, "mean coordination number": {"bar": "missed, with an error in a change of 13% (15% among films), against a bar of 10% and 69% for predicting no change", "least_change_taken_as_resolved": "17%"}}, "failed": {"refractive index": "an error in a change of 76%, against a bar of 3.5% and 18% for predicting no change"}}, "atoms_in_the_cell": {"C": 89, "H": 42}, "density_g_per_cm3": 2.707, "mean_coordination": 3.73, "mean_bond_length_angstrom": 1.5, "formation_energy_ev_per_atom": 0.333, "pressure_gpa": 28.551, "hse06_gap_between_levels_at_gamma_ev": 0.421, "failures": ["It gave no response to a field. Its gap in r²SCAN is under 0.25 eV, which is too narrow for a finite field.", "It gave no elastic constants. The learned potential, which proposes the ions' moves, kept sliding into other minima."], "structure_from_the_learned_potential": {"cubic_cell_side_angstrom": 8.801, "positions_angstrom": {"C": [[2.373, 8.74, 2.712], [6.324, 3.832, 8.622], [6.018, 6.957, 5.219], [8.222, 2.389, 0.488], [3.63, 8.786, 1.984], [8.56, 3.167, 1.681], [7.792, 2.553, 4.597], [7.216, 3.436, 2.343], [2.781, 6.097, 8.462], [7.868, 7.449, 3.462], [6.393, 0.357, 4.228], [0.051, 6.818, 1.172], [4.993, 7.61, 0.062], [0.103, 3.455, 4.703], [3.929, 4.081, 8.466], [0.428, 5.144, 8.109], [0.559, 4.361, 1.56], [0.707, 8.216, 6.61], [4.866, 4.051, 1.879], [7.685, 3.076, 8.062], [2.505, 7.042, 0.754], [0.614, 3.592, 6.159], [7.094, 2.236, 3.295], [4.825, 1.439, 6.269], [1.612, 8.372, 5.405], [1.866, 4.964, 8.189], [2.565, 3.871, 7.983], [2.61, 6.488, 2.13], [4.049, 6.426, 2.589], [7.581, 6.971, 4.889], [1.097, 7.569, 0.364], [5.219, 6.045, 0.409], [5.692, 0.155, 6.594], [3.263, 1.71, 4.242], [5.062, 3.349, 7.998], [7.151, 0.205, 8.788], [4.436, 5.619, 6.801], [5.957, 8.181, 2.059], [6.07, 8.297, 0.734], [5.7, 2.152, 5.351], [2.045, 1.072, 3.55], [3.062, 0.256, 8.349], [7.01, 8.595, 2.995], [3.569, 8.158, 0.618], [4.426, 2.017, 3.29], [3.296, 6.7, 4.881], [6.781, 6.032, 7.368], [8.791, 5.405, 0.72], [6.812, 0.803, 7.438], [4.588, 3.555, 3.257], [7.262, 2.031, 7.1], [2.087, 2.522, 7.881], [3.415, 8.191, 7.163], [4.053, 5.842, 3.96], [3.126, 6.068, 6.19], [1.937, 7.139, 4.492], [6.239, 5.665, 2.948], [2.568, 6.951, 7.282], [8.456, 4.151, 7.242], [4.177, 1.376, 1.929], [7.743, 1.199, 0.907], [4.636, 7.846, 2.66], [5.087, 5.579, 1.876], [3.576, 4.41, 3.966], [0.274, 6.986, 2.693], [5.785, 8.368, 5.231], [2.921, 0.039, 5.966], [4.131, 5.501, 8.316], [6.421, 5.365, 8.629], [5.545, 6.595, 6.652], [1.21, 7.508, 7.609], [4.636, 2.006, 7.731], [3.691, 3.664, 1.092], [8.107, 5.646, 5.284], [3.301, 1.713, 8.363], [7.429, 5.017, 6.491], [4.941, 7.854, 7.33], [1.784, 7.437, 3.005], [7.237, 4.635, 3.156], [5.772, 1.7, 3.934], [1.013, 0.585, 4.503], [8.092, 4.645, 4.222], [5.525, 5.873, 4.28], [1.324, 2.348, 6.615], [6.967, 2.405, 5.726], [6.101, 3.401, 1.316], [3.32, 2.198, 1.043], [7.725, 0.997, 2.42], [3.644, 1.025, 5.477]], "H": [[3.898, 7.591, 4.991], [5.118, 1.239, 1.441], [0.972, 8.608, 0.68], [8.769, 0.929, 2.677], [0.481, 1.341, 5.029], [1.478, 4.034, 1.111], [2.562, 4.323, 3.579], [5.918, 2.355, 1.191], [7.325, 0.668, 4.755], [8.64, 0.044, 6.692], [0.256, 0.052, 3.959], [6.973, 6.61, 2.88], [0.326, 5.785, 5.623], [1.386, 4.338, 6.049], [5.468, 3.726, 3.86], [7.915, 8.279, 8.512], [0.34, 2.53, 2.334], [5.744, 4.985, 4.858], [2.004, 2.079, 5.85], [2.289, 2.087, 1.371], [4.671, 8.136, 3.694], [0.284, 6.076, 7.566], [7.879, 7.242, 0.984], [0.385, 5.989, 3.09], [6.641, 4.357, 6.149], [4.711, 4.622, 6.447], [7.451, 6.876, 7.537], [1.287, 6.308, 4.692], [5.299, 1.362, 8.316], [3.555, 4.097, 5.006], [1.644, 1.906, 2.961], [2.874, 4.237, 1.488], [2.884, 2.667, 4.561], [2.198, 5.506, 2.194], [0.788, 4.661, 2.565], [0.967, 3.252, 4.073], [2.499, 5.207, 6.051], [1.33, 2.36, 8.66], [7.482, 5.378, 0.57], [1.998, 0.284, 8.4], [7.985, 7.696, 5.582], [0.622, 1.55, 6.771]]}}, "structure_relaxed_by_dft": {"cubic_cell_side_angstrom": 8.801, "positions_angstrom": {"C": [[2.443, 8.754, 2.751], [6.329, 3.836, 8.64], [6.036, 6.953, 5.216], [8.231, 2.389, 0.497], [3.675, 8.798, 1.957], [8.565, 3.148, 1.704], [7.787, 2.492, 4.611], [7.215, 3.434, 2.35], [2.777, 6.109, 8.461], [7.902, 7.46, 3.467], [6.398, 0.365, 4.222], [0.061, 6.764, 1.168], [4.988, 7.61, 0.057], [0.094, 3.44, 4.707], [3.929, 4.073, 8.446], [0.418, 5.126, 8.12], [0.677, 4.267, 1.62], [0.691, 8.221, 6.61], [4.86, 4.039, 1.86], [7.676, 3.083, 8.076], [2.516, 7.063, 0.76], [0.595, 3.592, 6.165], [7.074, 2.238, 3.285], [4.808, 1.456, 6.263], [1.595, 8.374, 5.406], [1.857, 4.979, 8.202], [2.548, 3.863, 8.015], [2.624, 6.522, 2.144], [4.055, 6.416, 2.578], [7.591, 6.968, 4.892], [1.105, 7.58, 0.383], [5.18, 6.047, 0.383], [5.71, 0.161, 6.588], [3.247, 1.742, 4.253], [5.07, 3.343, 7.992], [7.159, 0.212, 8.773], [4.427, 5.61, 6.787], [5.974, 8.161, 2.045], [6.085, 8.29, 0.722], [5.66, 2.224, 5.355], [2.066, 1.098, 3.57], [3.058, 0.256, 8.341], [7.008, 8.59, 2.992], [3.575, 8.172, 0.609], [4.409, 2.027, 3.295], [3.284, 6.698, 4.885], [6.774, 6.051, 7.369], [0.208, 5.344, 0.763], [6.82, 0.813, 7.424], [4.566, 3.565, 3.24], [7.246, 2.053, 7.098], [2.07, 2.517, 7.892], [3.413, 8.199, 7.159], [4.045, 5.847, 3.958], [3.113, 6.068, 6.186], [1.923, 7.154, 4.491], [6.22, 5.673, 2.922], [2.559, 6.958, 7.278], [8.441, 4.148, 7.251], [4.193, 1.386, 1.929], [7.761, 1.19, 0.905], [4.65, 7.84, 2.638], [5.061, 5.549, 1.857], [3.56, 4.418, 3.958], [0.069, 6.909, 2.673], [5.882, 8.379, 5.247], [2.906, 0.053, 5.962], [4.12, 5.497, 8.302], [6.436, 5.397, 8.663], [5.544, 6.59, 6.644], [1.199, 7.518, 7.614], [4.635, 1.984, 7.745], [3.687, 3.651, 1.078], [8.115, 5.642, 5.295], [3.29, 1.712, 8.364], [7.418, 5.022, 6.503], [4.945, 7.857, 7.319], [1.997, 7.515, 3.058], [7.257, 4.638, 3.166], [5.754, 1.721, 3.949], [1.015, 0.579, 4.492], [8.108, 4.647, 4.225], [5.516, 5.878, 4.27], [1.317, 2.357, 6.61], [6.933, 2.462, 5.731], [6.11, 3.408, 1.313], [3.319, 2.19, 1.04], [7.715, 0.993, 2.411], [3.626, 1.044, 5.488]], "H": [[3.891, 7.585, 4.993], [5.149, 1.275, 1.462], [0.942, 8.612, 0.708], [8.749, 0.932, 2.703], [0.459, 1.329, 5.001], [1.555, 3.805, 1.226], [2.534, 4.339, 3.594], [5.935, 2.363, 1.187], [7.349, 0.774, 4.709], [8.636, 0.074, 6.696], [0.293, 0.026, 3.921], [6.75, 6.552, 2.631], [0.324, 5.796, 5.659], [1.366, 4.344, 6.062], [5.444, 3.742, 3.835], [7.942, 8.295, 8.512], [0.304, 2.479, 2.356], [5.747, 4.995, 4.851], [1.986, 2.101, 5.832], [2.291, 2.068, 1.38], [4.675, 8.14, 3.669], [0.243, 6.078, 7.633], [7.884, 7.099, 0.84], [0.461, 6.025, 3.124], [6.622, 4.364, 6.17], [4.708, 4.617, 6.421], [7.449, 6.895, 7.529], [1.253, 6.327, 4.638], [5.247, 1.327, 8.356], [3.555, 4.098, 5.0], [1.636, 1.882, 2.941], [2.909, 4.253, 1.5], [2.867, 2.7, 4.575], [2.153, 5.567, 2.237], [0.895, 4.561, 2.635], [0.968, 3.22, 4.092], [2.488, 5.205, 6.037], [1.308, 2.32, 8.662], [7.235, 5.531, 0.584], [1.992, 0.281, 8.389], [8.021, 7.683, 5.588], [0.623, 1.542, 6.752]]}}, "run_times": ["melt and quenches on learned NEPs in LAMMPS, and an anneal on PET-MAD-S 1.6, 6 runs (131 to 132 atoms): 5,008 to 8,977 s each on 4 vCPUs (AMD EPYC, Intel Xeon).", "r²SCAN+rVV10 relaxation in VASP, 5 runs (131 atoms): 333 to 1,880 s each on 16 vCPUs (AMD EPYC, Intel Xeon).", "r²SCAN response to a field in VASP, with no result, 2 runs: 179 to 493 s each on 16 vCPUs (AMD EPYC, Intel Xeon).", "r²SCAN+rVV10 elastic constants in VASP, 4 runs (131 atoms): 467 to 3,238 s each on 16 vCPUs (AMD EPYC, Intel Xeon).", "HSE06 levels in VASP, 4 runs (131 atoms): 51 to 406 s each on 16 vCPUs (AMD EPYC, Intel Xeon).", "r²SCAN optical spectrum in VASP, 4 runs (131 atoms): 209 to 1,158 s each on 16 vCPUs (AMD EPYC, Intel Xeon).", "r²SCAN response to a field in VASP, 2 runs (131 atoms): 570 to 718 s each on 16 vCPUs (AMD EPYC, Intel Xeon).", "r²SCAN+rVV10 force constants in VASP, with no result: 475 s on 16 vCPUs (AMD EPYC).", "r²SCAN+rVV10 elastic constants in VASP, with no result: 728 s on 16 vCPUs (AMD EPYC).", "r²SCAN+rVV10 force constants in VASP (131 atoms): 449 s on 16 vCPUs (Intel Xeon)."]}